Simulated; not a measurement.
{"series": "On fluorinated monoclinic HfO₂(-111), with 18.3 F per nm², one Hf atom takes one CF₃COO after another", "what_changes": "their number", "about": "These values are gathered from the members' own records, and the series may have further members that aren't given here. A pair of members is compared in the methods that have both. The methods disagree on it if two put it in opposite orders, each by more than any stated margin, and it's otherwise too close to tell if one is within that margin. Signs are counted likewise. A percentage is null where the mean size is within the margin. Agreement between methods doesn't show that they're right.", "quantities": [{"quantity": "the energy to take up the last ligand from its acid, in eV", "methods_and_checks": ["A model of a step in thermal atomic layer etching. Materials and reagents are varied systematically, so this pair needn't be a known or workable etch. Each value is the energy of its equation's right side less the left, so a large positive one is a very unfavourable step. What isn't in square brackets is a gas. Each gas is the one written molecule, though some would condense or form dimers, as those of Al and Ga do strongly. Plane-wave PAW DFT, with no zero-point terms. Learned potentials proposed the structures, r²SCAN+rVV10 converged them, and any other method is a single point on those. RPBE has no dispersion term, so can put a state that dispersion binds, as it does a large adsorbed molecule, far too high. This sort missed our check against the temperatures at which chlorosilanes and TiCl₄ begin to etch fluoride powders, which tests only an order. Over 17 cases, the energy of an atom's whole removal from one flat face in r²SCAN+rVV10 put 28 of 38 like pairs (74%) in the measured order, where the mark was 75% and chance gives 50%. Those cases rest on seven slabs, and no other ligand or sort of surface was tested. With two or more ligands on the atom, one search alone can miss a far lower form. "], "members": [{"member": "1", "note": "[surface] + CF₃COOH → [Hf with 1 CF₃COO] + HF. It starts from a rebuilt surface, 1.19 eV below the prepared one in r²SCAN+rVV10, in which the Hf atom has already come out onto the surface, 6.3 Å from its site, and has 6 F as neighbours. An O and an F have also traded sites 8 Å from that atom, which gives 0.2 eV of that gain. With 1 CF₃COO, 1 of the surface's own O has changed site. That state's energy includes this, on which the methods can differ much. With 1 CF₃COO, the Hf atom has moved 6.6 Å from its place in the rebuilt surface. The whole face can rebuild to a lower form. Its own record lists a doubt.", "r²SCAN+rVV10": -0.45, "HSE06-D3(BJ)": -0.33, "rev-vdW-DF2": -0.1, "RPBE": 1.16, "ωB97M-V": -0.5}, {"member": "2", "note": "[Hf with 1 CF₃COO] + CF₃COOH → [Hf with 2 CF₃COO] + HF. It starts from a rebuilt surface, 1.19 eV below the prepared one in r²SCAN+rVV10, in which the Hf atom has already come out onto the surface, 6.3 Å from its site, and has 6 F as neighbours. An O and an F have also traded sites 8 Å from that atom, which gives 0.2 eV of that gain. With 1 CF₃COO, 1 of the surface's own O has changed site. That state's energy includes this, on which the methods can differ much. With 1 CF₃COO, the Hf atom has moved 6.6 Å from its place in the rebuilt surface. With 2 CF₃COO, 1 of the surface's own O has changed site. That state's energy includes this, on which the methods can differ much. With 2 CF₃COO, the Hf atom has moved 5.9 Å from its place in the rebuilt surface. The whole face can rebuild to a lower form. Its own record lists a doubt.", "r²SCAN+rVV10": -0.2, "HSE06-D3(BJ)": -0.3, "rev-vdW-DF2": -0.05, "ωB97M-V": -0.2}, {"member": "3", "note": "[Hf with 2 CF₃COO] + CF₃COOH → [Hf with 3 CF₃COO] + HF. It starts from a rebuilt surface, 1.19 eV below the prepared one in r²SCAN+rVV10, in which the Hf atom has already come out onto the surface, 6.3 Å from its site, and has 6 F as neighbours. An O and an F have also traded sites 8 Å from that atom, which gives 0.2 eV of that gain. With 2 CF₃COO, 1 of the surface's own O has changed site. That state's energy includes this, on which the methods can differ much. With 2 CF₃COO, the Hf atom has moved 5.9 Å from its place in the rebuilt surface. With 3 CF₃COO, 1 of the surface's own O has changed site. That state's energy includes this, on which the methods can differ much. With 3 CF₃COO, the Hf atom has moved 5.7 Å from its place in the rebuilt surface. The whole face can rebuild to a lower form. Its own record lists a doubt.", "r²SCAN+rVV10": -0.37, "HSE06-D3(BJ)": -0.21, "rev-vdW-DF2": -0.22, "ωB97M-V": -0.52}, {"member": "4", "note": "[Hf with 3 CF₃COO] + CF₃COOH → [Hf with 4 CF₃COO] + HF. It starts from a rebuilt surface, 1.19 eV below the prepared one in r²SCAN+rVV10, in which the Hf atom has already come out onto the surface, 6.3 Å from its site, and has 6 F as neighbours. An O and an F have also traded sites 8 Å from that atom, which gives 0.2 eV of that gain. With 3 CF₃COO, 1 of the surface's own O has changed site. That state's energy includes this, on which the methods can differ much. With 3 CF₃COO, the Hf atom has moved 5.7 Å from its place in the rebuilt surface. With 4 CF₃COO, 1 of the surface's own O has changed site. That state's energy includes this, on which the methods can differ much. With 4 CF₃COO, the Hf atom has moved 5.6 Å from its place in the rebuilt surface. The whole face can rebuild to a lower form. Its own record lists a doubt.", "r²SCAN+rVV10": -0.54, "HSE06-D3(BJ)": -0.39, "rev-vdW-DF2": -0.29, "RPBE": 0.84, "ωB97M-V": -0.63}]}, {"quantity": "the energy for the atom to leave with its ligands, in eV", "methods_and_checks": ["A model of a step in thermal atomic layer etching. Materials and reagents are varied systematically, so this pair needn't be a known or workable etch. Each value is the energy of its equation's right side less the left, so a large positive one is a very unfavourable step. What isn't in square brackets is a gas. Each gas is the one written molecule, though some would condense or form dimers, as those of Al and Ga do strongly. Plane-wave PAW DFT, with no zero-point terms. Learned potentials proposed the structures, r²SCAN+rVV10 converged them, and any other method is a single point on those. RPBE has no dispersion term, so can put a state that dispersion binds, as it does a large adsorbed molecule, far too high. This sort missed our check against the temperatures at which chlorosilanes and TiCl₄ begin to etch fluoride powders, which tests only an order. Over 17 cases, the energy of an atom's whole removal from one flat face in r²SCAN+rVV10 put 28 of 38 like pairs (74%) in the measured order, where the mark was 75% and chance gives 50%. Those cases rest on seven slabs, and no other ligand or sort of surface was tested. With two or more ligands on the atom, one search alone can miss a far lower form. "], "members": [{"member": "1", "note": "[Hf with 1 CF₃COO] → [vacancy] + HfF₃(CF₃COO). It starts from a rebuilt surface, 1.19 eV below the prepared one in r²SCAN+rVV10, in which the Hf atom has already come out onto the surface, 6.3 Å from its site, and has 6 F as neighbours. An O and an F have also traded sites 8 Å from that atom, which gives 0.2 eV of that gain. With 1 CF₃COO, 1 of the surface's own O has changed site. That state's energy includes this, on which the methods can differ much. With 1 CF₃COO, the Hf atom has moved 6.6 Å from its place in the rebuilt surface. The whole face can rebuild to a lower form. Its own record lists a doubt.", "r²SCAN+rVV10": 3.47, "HSE06-D3(BJ)": 3.17, "rev-vdW-DF2": 2.6, "RPBE": 0.32, "ωB97M-V": 3.59}, {"member": "2", "note": "[Hf with 2 CF₃COO] → [vacancy] + HfF₂(CF₃COO)₂. It starts from a rebuilt surface, 1.19 eV below the prepared one in r²SCAN+rVV10, in which the Hf atom has already come out onto the surface, 6.3 Å from its site, and has 6 F as neighbours. An O and an F have also traded sites 8 Å from that atom, which gives 0.2 eV of that gain. With 2 CF₃COO, 1 of the surface's own O has changed site. That state's energy includes this, on which the methods can differ much. With 2 CF₃COO, the Hf atom has moved 5.9 Å from its place in the rebuilt surface. The whole face can rebuild to a lower form. Its own record lists a doubt.", "r²SCAN+rVV10": 3.8, "HSE06-D3(BJ)": 3.62, "rev-vdW-DF2": 2.85, "ωB97M-V": 3.87}, {"member": "3", "note": "[Hf with 3 CF₃COO] → [vacancy] + HfF(CF₃COO)₃. It starts from a rebuilt surface, 1.19 eV below the prepared one in r²SCAN+rVV10, in which the Hf atom has already come out onto the surface, 6.3 Å from its site, and has 6 F as neighbours. An O and an F have also traded sites 8 Å from that atom, which gives 0.2 eV of that gain. With 3 CF₃COO, 1 of the surface's own O has changed site. That state's energy includes this, on which the methods can differ much. With 3 CF₃COO, the Hf atom has moved 5.7 Å from its place in the rebuilt surface. The whole face can rebuild to a lower form. Its own record lists a doubt.", "r²SCAN+rVV10": 4.25, "HSE06-D3(BJ)": 3.95, "rev-vdW-DF2": 3.23, "RPBE": 0.02, "ωB97M-V": 4.46}, {"member": "4", "note": "[Hf with 4 CF₃COO] → [vacancy] + Hf(CF₃COO)₄. It starts from a rebuilt surface, 1.19 eV below the prepared one in r²SCAN+rVV10, in which the Hf atom has already come out onto the surface, 6.3 Å from its site, and has 6 F as neighbours. An O and an F have also traded sites 8 Å from that atom, which gives 0.2 eV of that gain. With 4 CF₃COO, 1 of the surface's own O has changed site. That state's energy includes this, on which the methods can differ much. With 4 CF₃COO, the Hf atom has moved 5.6 Å from its place in the rebuilt surface. The whole face can rebuild to a lower form. Its own record lists a doubt.", "r²SCAN+rVV10": 4.98, "HSE06-D3(BJ)": 4.56, "rev-vdW-DF2": 3.77, "RPBE": -0.32, "ωB97M-V": 5.24}]}, {"quantity": "the energy of the whole removal from this site, in eV", "methods_and_checks": ["A model of a step in thermal atomic layer etching. Materials and reagents are varied systematically, so this pair needn't be a known or workable etch. Each value is the energy of its equation's right side less the left, so a large positive one is a very unfavourable step. What isn't in square brackets is a gas. Each gas is the one written molecule, though some would condense or form dimers, as those of Al and Ga do strongly. Plane-wave PAW DFT, with no zero-point terms. Learned potentials proposed the structures, r²SCAN+rVV10 converged them, and any other method is a single point on those. RPBE has no dispersion term, so can put a state that dispersion binds, as it does a large adsorbed molecule, far too high. This sort missed our check against the temperatures at which chlorosilanes and TiCl₄ begin to etch fluoride powders, which tests only an order. Over 17 cases, the energy of an atom's whole removal from one flat face in r²SCAN+rVV10 put 28 of 38 like pairs (74%) in the measured order, where the mark was 75% and chance gives 50%. Those cases rest on seven slabs, and no other ligand or sort of surface was tested. With two or more ligands on the atom, one search alone can miss a far lower form. "], "members": [{"member": "1", "note": "[surface] + CF₃COOH → [vacancy] + HfF₃(CF₃COO) + HF. It starts from a rebuilt surface, 1.19 eV below the prepared one in r²SCAN+rVV10, in which the Hf atom has already come out onto the surface, 6.3 Å from its site, and has 6 F as neighbours. An O and an F have also traded sites 8 Å from that atom, which gives 0.2 eV of that gain. The whole face can rebuild to a lower form. Its own record lists a doubt.", "r²SCAN+rVV10": 3.02, "HSE06-D3(BJ)": 2.84, "rev-vdW-DF2": 2.5, "RPBE": 1.47, "ωB97M-V": 3.09}, {"member": "2", "note": "[surface] + 2 CF₃COOH → [vacancy] + HfF₂(CF₃COO)₂ + 2 HF. It starts from a rebuilt surface, 1.19 eV below the prepared one in r²SCAN+rVV10, in which the Hf atom has already come out onto the surface, 6.3 Å from its site, and has 6 F as neighbours. An O and an F have also traded sites 8 Å from that atom, which gives 0.2 eV of that gain. The whole face can rebuild to a lower form. Its own record lists a doubt.", "r²SCAN+rVV10": 3.14, "HSE06-D3(BJ)": 3.0, "rev-vdW-DF2": 2.69, "RPBE": 1.87, "ωB97M-V": 3.18}, {"member": "3", "note": "[surface] + 3 CF₃COOH → [vacancy] + HfF(CF₃COO)₃ + 3 HF. It starts from a rebuilt surface, 1.19 eV below the prepared one in r²SCAN+rVV10, in which the Hf atom has already come out onto the surface, 6.3 Å from its site, and has 6 F as neighbours. An O and an F have also traded sites 8 Å from that atom, which gives 0.2 eV of that gain. The whole face can rebuild to a lower form. Its own record lists a doubt.", "r²SCAN+rVV10": 3.22, "HSE06-D3(BJ)": 3.12, "rev-vdW-DF2": 2.85, "RPBE": 2.26, "ωB97M-V": 3.25}, {"member": "4", "note": "[surface] + 4 CF₃COOH → [vacancy] + Hf(CF₃COO)₄ + 4 HF. It starts from a rebuilt surface, 1.19 eV below the prepared one in r²SCAN+rVV10, in which the Hf atom has already come out onto the surface, 6.3 Å from its site, and has 6 F as neighbours. An O and an F have also traded sites 8 Å from that atom, which gives 0.2 eV of that gain. The whole face can rebuild to a lower form. Its own record lists a doubt.", "r²SCAN+rVV10": 3.4, "HSE06-D3(BJ)": 3.34, "rev-vdW-DF2": 3.11, "RPBE": 2.76, "ωB97M-V": 3.39}], "agreement": {"margin": 0.03, "all methods but RPBE": {"on_each_member's_sign": {"agree": 4, "disagree": 0}, "on_each_pair's_order": {"agree": 6, "disagree": 0}}, "all methods": {"on_each_member's_sign": {"agree": 4, "disagree": 0}, "on_each_pair's_order": {"agree": 6, "disagree": 0}}, "HSE06-D3(BJ) against r²SCAN+rVV10": {"on_each_member's_sign": {"agree": 4, "disagree": 0}, "on_each_pair's_order": {"agree": 6, "disagree": 0}, "mean_difference": -0.12, "mean_absolute_difference_as_percent_of_the_mean_size": 3.8, "mean_absolute_difference_in_changes_between_members_as_percent_of_their_mean_size": 32.8}, "rev-vdW-DF2 against r²SCAN+rVV10": {"on_each_member's_sign": {"agree": 4, "disagree": 0}, "on_each_pair's_order": {"agree": 6, "disagree": 0}, "mean_difference": -0.408, "mean_absolute_difference_as_percent_of_the_mean_size": 12.8, "mean_absolute_difference_in_changes_between_members_as_percent_of_their_mean_size": 63.1}, "ωB97M-V against r²SCAN+rVV10": {"on_each_member's_sign": {"agree": 4, "disagree": 0}, "on_each_pair's_order": {"agree": 6, "disagree": 0}, "mean_difference": 0.0325, "mean_absolute_difference_as_percent_of_the_mean_size": 1.2, "mean_absolute_difference_in_changes_between_members_as_percent_of_their_mean_size": 20.5}, "RPBE against r²SCAN+rVV10": {"on_each_member's_sign": {"agree": 4, "disagree": 0}, "on_each_pair's_order": {"agree": 6, "disagree": 0}, "mean_difference": -1.11, "mean_absolute_difference_as_percent_of_the_mean_size": 34.6, "mean_absolute_difference_in_changes_between_members_as_percent_of_their_mean_size": 249.2}}}]}